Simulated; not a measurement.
{"formula": "SnSeS", "space_group": "P6_3mc", "property": "vacancy", "of": {"defect": "Sn vacancy", "ends_as": "Se on Sn's site beside a vacancy of Se", "charge": 0}, "method": {"name": "r²SCAN+rVV10 supercell, relaxed in a fixed cell", "program": "dft", "known_error": "In 25 pure metals the vacancy's energy was 0.3 eV from the measured one on average and up to 1.1 eV off, and five vacancies other than O's in compounds with a gap were 0.2 to 1.1 eV too low; no alloy or metallic compound was checked, and of magnetic compounds only two oxides, whose O vacancies were 0.3 and 0.9 eV too high."}, "notes": ["It is in a supercell of 72 atoms that repeats every 12.2 Å.", "In the compound the chemical potential of Sn is at most its element's, and wherever it is lower, the vacancy costs less by as much.", "Only the neutral defect was calculated, though in a crystal with a gap a charged one may cost less.", "The values leave out spin–orbit coupling.", "The remaining notes are on the crystal's structure and ground state.", "With spin–orbit coupling a gap in r²SCAN+rVV10 is usually too narrow, so it needn't be nearer the real one than the gap without."], "caution": "Some of these results are doubtful; see the notes after them.", "structure": {"cell": {"a": 3.743, "c": 12.249}, "sites": [["Sn", "2b", "1/3", "2/3", 0], ["Se", "2b", "1/3", "2/3", 0.3701], ["S", "2a", 0, 0, 0.1184]], "relaxed_in": "r²SCAN+rVV10", "starting_structure": "a calculated one from the Open Quantum Materials Database"}, "values": {"formation_energy_with_its_atom_put_in_its_element_eV": 2.9, "element_as": "grey Sn (space group Fd-3m)", "change_of_net_moment_muB": 0.0}, "ground_state": {"method": "r²SCAN+rVV10", "program": "dft", "energy_above_hull_meV_per_atom": 15, "magnetic_order": "none"}, "notes_on_the_results": {"notes": ["With no atom moved, it would take 6.29 eV in a run without spin, and perhaps far less with spin.", "Relaxing moves the nearest atoms: 3 S by 0.04 to 0.37 Å outwards; 3 Se by 0.03 to 2.15 Å inwards. One Se atom moves into the empty site and leaves its own, so the defect is an antisite beside a vacancy of Se. The distances that shorten by 0.4 Å or more, to under 3.6 Å, are 2 Se–Se from 3.74 to 2.43 Å, 2 S–Se from 3.73 to 2.90 Å and 1 S–Se from 5.28 to 3.39 Å.", "The crystal's gap in r²SCAN+rVV10 is 1.02 eV, and the vacancy leaves 2.0 electrons in it, about 0.4 eV above the valence band.", "A learned potential (PET-OMat) gave DFT its first guess. It also pushed the atoms around this vacancy to look for other minima, and the lowest that it reached in that way led DFT to the form that counts. Such a search can miss a still lower one. Seven further starting structures for DFT had a new bond or two between the vacancy's anions, or one anion moved into the empty site. Those gave no clearly lower form. Also relaxed: the same site from a starting structure with an anion in the empty site, 1.05 eV higher (its largest move is S's 2.15 Å, its shortest new contact is S–S at 2.07 Å and its highest filled level lies about 0.4 eV above the valence band); the same site from a starting structure with bonded anions, 1.50 eV higher (its largest move is Se's 0.97 Å, its shortest new contact is S–Se at 2.29 Å and its highest filled level lies about 0.5 eV above the valence band); the same site from a starting structure with bonded anions, 1.71 eV higher (its largest move is Se's 0.86 Å, its shortest new contact is Se–Se at 2.20 Å and its highest filled level lies about 0.5 eV above the valence band); the same site from a starting structure with bonded anions, 1.74 eV higher; the same site from a starting structure with bonded anions, 1.75 eV higher; the same site from the undistorted crystal, 2.21 eV higher.", "The remaining notes are on the crystal's structure and ground state.", "Another structure of this formula, one from OQMD in space group Pmn2_1, lies 10 meV per atom below the crystal.", "At its size, the gap in r²SCAN+rVV10 is typically 20 to 40% too narrow, by our tests, and can be under half the real one."]}, "run_times": {"this_property": ["The learned potential PET-OMat, relaxations of a supercell with a vacancy (71 atoms, 1 defect position): 55 s on 16 vCPUs (AMD EPYC).", "r²SCAN+rVV10 relaxation in a fixed cell, 10 runs (2×2×2 k-mesh): from 36 s (71 atoms, 6 steps) to 4.2 min (71 atoms, 12 steps) on 16 vCPUs, summing to 21 min.", "r²SCAN+rVV10 single point, 20 runs (71 atoms): from 29 s to 2.8 min (both of those: 2×2×2 k-mesh, spin-polarised) on 16 vCPUs, summing to 24 min.", "r²SCAN+rVV10 single point, 2 runs (6 atoms): 8 s (96 k-points) and 10 s (324 k-points) on 4 vCPUs (Intel Xeon).", "Together these used 12 vCPU-hours.", "Its runs, timed or not, include those on the perfect crystal, but not any shared ones behind its element's energy."]}}